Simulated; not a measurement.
{"molecule": "InMe2(SiH3)", "what": "The cross section and rate for the ionisation of dimethyl(silyl)indium by electrons, with its polarisability, in the gas", "formula": "C2H9InSi", "ligands": {"Me": "methyl", "SiH3": "silyl"}, "about": "Each species is calculated as one molecule in vacuum, in its lowest form found. Molecules are chosen to fill series, and some have never been made.", "series": ["The ions of MMe2(SiH3), in the gas", "The ions of InMe2X, in the gas", "The ions of InMeₙ(SiH3), in the gas", "The ions of InMe₃₋ₙ(SiH3)ₙ, in the gas"], "method": {"structure": "The lowest form found of the neutral, a singlet, from starts that the learned potential OrbMol-v2 proposed. It was relaxed in ωB97X-D3(BJ), in PySCF.", "cross_section": "The binary-encounter-Bethe (BEB) model of Kim and Rudd (Phys. Rev. A 50, 3954), a formula with no fitted constant, on the binding and kinetic energies of Hartree–Fock orbitals from PySCF 2.15.1. Those are in def2-TZVP. The level with the largest share (98%) of the orbital that ωB97X-D3(BJ)'s ion lacks is moved to ωB97M-V's vertical ionisation energy, as is any that lies above that, and the others keep Hartree–Fock's energies, which are often too deep. The rates depend strongly on those levels, so they're rougher than the peak. It's the total over all the ions that a collision gives, but leaves out excitation followed by autoionisation. Orbitals of like energies are listed together. Atoms beyond Ne have that basis uncontracted, and SBKJC core potentials, after Huo and Kim (Chem. Phys. Lett. 319, 576). Ionisation from those cores is left out.", "on_G₀W₀'s_levels": "The same sum, on ωB97X-D3(BJ)'s orbitals in that basis, with their binding energies from PySCF's G₀W₀ (density-fitted, by analytic continuation), and with no level moved. Each estimates a band of the photoelectron spectrum, without spin–orbit coupling, though beyond about 20 eV a real band often breaks up into satellites. Levels that DFT puts deeper than 40 eV only keep DFT's energies, and are marked so. A level's make-up is Löwdin's, in the free atoms' orbitals.", "dipole_and_polarisability": "ωB97M-V without its VV10 term, in PySCF, with all electrons in x2c-TZVPPall and diffuse functions. The polarisability is the electronic part alone, from the dipole in small static fields."}, "checks_against_measurements": ["On 13 measured peak cross sections of main-group molecules (etchants, CO2 and halides of Si, Ga, Ge and Sn), BEB on Hartree–Fock's levels is off by a mean of 1.54 Å² (20.6%), and it misses the limits that were set beforehand (20% in values, 50% in their differences, and 85% of those with the right sign). Its mean signed error is -9.8%, and its largest is 3.71 Å². Its differences between related molecules are 38% off, and 10 of the 11 that are clearly not zero have the right sign. On those 13, BEB on G₀W₀'s levels is off by 22.7%, and misses the limits too. On 7 more (alcohols, oxides of nitrogen and C2H2), which are too few to judge, the two are off by 12.5% and 20.6%, or 16.1% and 19.5% with a rough value for SiMe4.", "The rates, and the cross sections away from the peak, aren't checked.", "On 240 measured photoelectron bands up to 20 eV, of 50 small closed-shell molecules with no metal (matched in order), G₀W₀ is off by a mean of 0.24 eV (1.6%) and at most 1.0 eV, which passes the limit of 3% that was set beforehand. On 58 measured first bands of closed shells, many with heavy atoms, G₀W₀ is off by a mean of 0.15 eV (1.3%) and at most 0.5 eV, which passes the limit of 3% that was set beforehand. Radicals' aren't checked.", "On 16 measured polarisabilities (of hydrides, halides, three metallocenes and OsO4), ωB97M-V is off by a mean of 0.31 Å³ (3.6%), which passes the limit of 6% that was set beforehand, as do its trends. It had no case like this one, so this counts as unchecked."], "vertical_ionisation_energy_eV": {"ωB97M-V": 8.86, "PBE0-D3(BJ)": 8.65, "r²SCAN-D4": 8.54, "B2GP-PLYP-D3(BJ)": 8.76, "CCSD(T)": 8.87}, "Hartree–Fock_orbitals_[binding_eV,kinetic_eV,electrons]": [[9.2, 21.7, 2, "moved to the ionisation energy"], [9.9, 30.9, 2], [12.8, 14.4, 4], [13.6, 21.5, 2], [14.6, 25.4, 8], [19.2, 9.6, 2], [24.5, 40.2, 4], [27.6, 118.3, 10], [96.9, 89.6, 6], [144.2, 59.7, 2], [304.8, 436.0, 4]], "BEB_cross_section_Å²": {"10 eV": 0.267, "12 eV": 0.992, "15 eV": 2.59, "20 eV": 6.13, "30 eV": 10.7, "50 eV": 14.2, "70 eV": 14.7, "100 eV": 14.1, "200 eV": 11.0, "500 eV": 6.45, "1000 eV": 3.92}, "its_peak": {"eV": 68, "Å²": 14.7}, "BEB_rate_coefficient_for_Maxwellian_electrons_m³_per_s": {"kT = 2 eV": {"value": 5.2e-16, "with_the_methods'_highest_and_lowest_ionisation_energies": [5.2e-16, 6e-16]}, "kT = 3 eV": {"value": 3.8e-15, "with_the_methods'_highest_and_lowest_ionisation_energies": [3.8e-15, 4.1e-15]}, "kT = 5 eV": {"value": 2.3e-14, "with_the_methods'_highest_and_lowest_ionisation_energies": [2.3e-14, 2.4e-14]}, "kT = 10 eV": {"value": 1.1e-13, "with_the_methods'_highest_and_lowest_ionisation_energies": [1.1e-13, 1.1e-13]}}, "on_G₀W₀'s_levels": {"G₀W₀_levels_[binding_eV,kinetic_eV,electrons,make-up]": [[9.0, 22.8, 2, "40% Si 3p, 25% C 2p"], [9.4, 32.1, 2, "75% C 2p"], [12.3, 14.5, 4, "57% H 1s, 38% Si 3p"], [13.0, 22.2, 2, "40% C 2p, 33% In 5s"], [13.7, 25.9, 8, "58% C 2p, 37% H 1s"], [17.5, 10.0, 2, "49% Si 3s, 38% H 1s"], [21.5, 44.1, 4, "44% C 2s, 36% H 1s"], [24.0, 116.2, 8, "95% In 4d"], [24.3, 112.5, 2, "92% In 4d"], [84.8, 89.9, 6, "100% In 4p", "DFT's"], [127.9, 60.5, 2, "98% In 4s", "DFT's"], [279.0, 435.6, 4, "99% C 1s", "DFT's"]], "BEB_cross_section_Å²": {"10 eV": 0.301, "12 eV": 1.04, "15 eV": 3.13, "20 eV": 6.99, "30 eV": 12.1, "50 eV": 15.7, "70 eV": 16.1, "100 eV": 15.4, "200 eV": 12.0, "500 eV": 7.0, "1000 eV": 4.26}, "its_peak": {"eV": 66, "Å²": 16.1}, "BEB_rate_coefficient_for_Maxwellian_electrons_m³_per_s": {"kT = 2 eV": 5.8e-16, "kT = 3 eV": 4.3e-15, "kT = 5 eV": 2.6e-14, "kT = 10 eV": 1.2e-13}, "agreement": "Its first level, at 8.98 eV, is 1% above ωB97M-V's vertical ionisation energy without its spin–orbit shift. Its peak is 10% above that on Hartree–Fock's levels, and its rate at kT = 3 eV is 14% above theirs."}, "in_ωB97M-V": {"dipole_moment_D": 0.94, "mean_polarisability_Å³": 14.7}, "atoms_in_ωB97X-D3(BJ)_Å": "In 0.000 0.000 0.000; C 0.483 -1.015 -1.835; H -0.342 -0.925 -2.559; H 1.370 -0.542 -2.290; H 0.708 -2.080 -1.683; C -0.999 1.898 -0.160; H -0.443 2.564 -0.840; H -1.113 2.402 0.810; H -2.001 1.755 -0.597; Si 0.611 -1.042 2.244; H 0.318 -0.161 3.410; H 2.062 -1.384 2.305; H -0.139 -2.315 2.456", "run_times": ["ωB97X-D3(BJ) relaxations of a neutral species, with its vibrations, and its single points in four functionals and with spin–orbit coupling, and its ions at that structure, its Hartree–Fock orbitals and its dipole in small fields, in PySCF (13 atoms): 508 s on 4 vCPUs (Intel Xeon).", "ωB97X-D3(BJ) single points of a neutral and its cation, with the neutral's Hartree–Fock orbitals and G0W0 levels, in PySCF (13 atoms): 85 s on 4 vCPUs (AMD EPYC)."]}